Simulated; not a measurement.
{"formula": "Mg2NiWO6", "space_group": "P2_1/c", "property": "magnetic ordering temperature, exchange couplings and magnons", "method": {"name": "r²SCAN+U (U = 2.4 eV on Ni and 3 eV on W) fit to collinear orders' energies, with a classical Monte Carlo", "program": "The DFT code and UppASD 6.0.2", "known_error": "On oxides and fluorides with a U it was mostly too low, and came within a quarter of the measured ordering temperature for 7 of 9 in our first test but only 1 of 11 in a second, where it gave 0.1 to 2 times the measured one, and it was far too high for a ferromagnetic iodide."}, "notes": ["The couplings are from the energies of collinear orders, with the relaxed crystal held. 18 runs were made, in cells of up to 40 atoms. The k-meshes have 27 to 54 points.", "The magnons are from linear spin-wave theory without anisotropy.", "The Curie–Weiss temperature is much rougher than an ordering temperature, and can have the wrong sign where couplings compete.", "A coupling's neighbours are the number of such pairs that an atom of its first site has, on average.", "With the same couplings, quantum spins S would have mean-field and Curie–Weiss temperatures (S + 1)/S times as large as these classical ones.", "With a U the couplings and magnons may still be too strong. Classical spins order too low, which can hide that in the temperature.", "The values leave out spin–orbit coupling.", "The remaining notes are on the crystal's structure and ground state.", "In our tests on oxides of divalent Mn or Ni, the gap in r²SCAN with a U was mostly too narrow, by up to 1.8 eV.", "r²SCAN+U can choose the wrong magnetic order, or give one to a crystal that really has none."], "structure": {"cell": {"a": 5.094, "b": 5.28, "c": 9.07, "beta": 123.79}, "sites": [["Mg", "4e", 0.2284, 0.0543, 0.7364], ["Ni", "2a", 0, 0, 0], ["W", "2d", 0.5, 0, 0.5], ["O", "4e", 0.131, 0.1765, 0.4452], ["O", "4e", 0.2504, 0.697, 0.4171], ["O", "4e", 0.3936, 0.0742, 0.2633]], "relaxed_in": "r²SCAN+U (U = 2.4 eV on Ni and 3 eV on W)", "starting_structure": "a calculated one from the Materials Project"}, "values": {"neel_temperature_K": 19, "mean_field_temperature_K": 28, "curie_weiss_temperature_K": -37, "model_keeps_the_order": true, "magnon_bandwidth_meV": 8.3, "fastest_magnon_speed_km_per_s": 5.4, "slowest_magnon_speed_km_per_s": 3.9, "mean_spins_with_what_they_induce_μB": {"Ni": 2.0}, "chief_couplings": [{"pair": "Ni–Ni", "distance_Å": 5.09, "neighbours": 2, "spins": "opposed", "J_meV": -0.4}, {"pair": "Ni–Ni", "distance_Å": 5.25, "neighbours": 4, "spins": "opposed", "J_meV": -0.35}, {"pair": "Ni–Ni", "distance_Å": 5.27, "neighbours": 4, "spins": "parallel", "J_meV": -0.3}, {"pair": "Ni–Ni", "distance_Å": 5.27, "neighbours": 2, "spins": "parallel", "J_meV": 0.04}, {"pair": "Ni–Ni", "distance_Å": 7.34, "neighbours": 2, "spins": "opposed", "J_meV": -2.32}, {"pair": "Ni–Ni", "distance_Å": 7.54, "neighbours": 2, "spins": "opposed", "J_meV": -0.74}]}, "ground_state": {"method": "r²SCAN+U", "program": "dft", "energy_above_hull_meV_per_atom": 85, "magnetic_order": "antiferromagnetic"}, "notes_on_the_results": {"notes": ["They are fitted to E = −Σ J e·e over pairs of unit vectors, so a positive J favours parallel spins. There are 7 couplings, out to 9.1 Å, which take in those of longer bonds. Of the couplings, 1 is too small to tell from none, and taken as none. The fit has no separate term for 3 bonds within that reach, the shortest at 7.34 Å, so their couplings are either missing or taken in by others. The fit misses the energies by 0.01 meV per spin, where those energies span 8.3 meV per spin.", "All of one atom's couplings add up to: Ni +7.21 meV. In such a sum each counts as positive where it favours this order. In the model, parallel spins lie 8.3 meV per spin above this order, with the structure held.", "In the model this order is stable against every small turn, so no spiral, canting or other order lies lower."]}, "run_times": {"this_property": ["r²SCAN+U single point, 17 runs (spin-polarised): from 6 s (20 atoms, 54 k-points) to 48 s (40 atoms, 3×3×3 k-mesh) on 16 vCPUs, summing to 6.8 min.", "r²SCAN+U single point (20 atoms, 54 k-points, spin-polarised): 14 s on 4 vCPUs (AMD EPYC).", "UppASD, classical Heisenberg Monte Carlo temperature scan with the model's ground state and spin waves (4 spins and 32 couplings per cell, supercells of some thousands of spins): 27 s on 16 vCPUs (AMD EPYC).", "Together these used 2.0 vCPU-hours."]}}